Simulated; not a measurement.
{"material": "amorphous As₃₆Ga₂₈S₃₆", "nominal_atomic_percent": {"As": 36.0, "Ga": 28.0, "S": 36.0}, "how_its_cells_were_made": "A learned potential (a NEP) cooled 6 melts of about 100 atoms (starting temperature 1200 K) at 0.7 K/ps, under 0.3 GPa, and another, PET-MAD, annealed them. VASP, in r²SCAN+rVV10 without spin, then relaxed each glass's atoms and volume at 0 K. The melts were cooled under a load, which was chosen to bring six trial glasses near their measured densities. So fast a quench leaves more disorder than a real glass has, and the composition may really crystallise or unmix.", "cell": "Number 2 of 6. One cell's values scatter about the glass's.", "atoms_in_the_cell": {"As": 36, "Ga": 28, "S": 36}, "structure": {"method": "A learned potential's quench, last relaxed in r²SCAN+rVV10 by our DFT code.", "cubic_cell_side_angstrom": 13.271, "positions_angstrom": {"As": [[0.39, 8.69, 6.95], [1.38, 10.89, 6.81], [2.42, 2.34, 8.12], [0.49, 8.46, 4.48], [8.31, 10.61, 0.4], [7.13, 7.1, 8.79], [11.8, 2.65, 13.04], [6.33, 9.88, 12.43], [13.1, 6.08, 4.5], [7.77, 10.18, 2.75], [10.84, 6.34, 5.5], [6.57, 3.62, 2.4], [12.27, 3.43, 7.61], [9.92, 8.7, 0.11], [3.28, 10.42, 5.29], [4.47, 11.89, 8.69], [12.44, 5.77, 8.34], [2.54, 7.43, 7.14], [1.05, 3.17, 6.24], [11.08, 7.95, 2.18], [6.75, 7.48, 12.13], [9.6, 6.33, 3.29], [10.97, 3.92, 1.71], [10.57, 3.87, 5.88], [11.56, 10.55, 0.02], [8.73, 7.71, 10.63], [5.15, 7.45, 10.22], [7.17, 4.74, 8.1], [4.41, 9.78, 7.43], [5.92, 0.33, 7.67], [4.24, 5.14, 10.34], [2.92, 8.01, 4.71], [1.21, 0.21, 8.48], [0.95, 5.59, 6.68], [7.75, 2.92, 0.07], [6.36, 3.89, 10.24]], "Ga": [[1.28, 11.65, 0.65], [5.49, 1.58, 9.77], [0.28, 5.75, 10.6], [4.62, 9.81, 0.94], [9.4, 3.68, 8.08], [9.73, 5.54, 11.29], [8.69, 13.13, 9.87], [6.5, 4.82, 5.68], [4.2, 6.03, 1.29], [13.19, 1.5, 1.39], [6.55, 8.66, 6.89], [12.19, 12.22, 10.94], [1.04, 9.42, 11.21], [4.39, 3.04, 3.61], [2.31, 12.78, 10.59], [2.48, 3.0, 12.16], [11.45, 11.7, 2.23], [8.12, 12.69, 3.13], [11.19, 0.45, 7.6], [6.3, 11.42, 10.3], [4.75, 12.66, 2.76], [8.14, 8.02, 4.19], [4.11, 1.46, 6.56], [9.82, 1.33, 0.1], [1.3, 4.1, 1.99], [9.47, 11.29, 5.79], [12.03, 6.01, 0.89], [12.61, 11.82, 5.77]], "S": [[0.36, 9.57, 0.34], [1.82, 7.4, 10.64], [12.49, 0.8, 9.49], [12.55, 10.2, 10.06], [12.18, 0.76, 5.61], [0.28, 12.69, 2.46], [4.19, 4.56, 12.59], [3.63, 0.91, 4.14], [0.98, 5.84, 0.7], [8.01, 12.87, 5.32], [9.11, 1.26, 8.05], [6.87, 0.29, 11.19], [2.93, 10.66, 11.15], [2.18, 2.16, 0.99], [7.86, 3.67, 4.25], [11.75, 6.51, 11.88], [6.16, 7.09, 5.15], [8.24, 11.0, 9.24], [0.62, 13.09, 12.26], [11.18, 10.67, 4.27], [3.28, 8.04, 0.98], [0.91, 3.59, 10.73], [4.5, 3.73, 5.8], [10.05, 0.26, 2.22], [3.14, 4.89, 3.06], [10.09, 12.88, 11.66], [6.54, 0.37, 1.86], [9.01, 4.8, 0.14], [6.35, 5.82, 1.95], [3.75, 1.2, 11.32], [8.68, 9.12, 6.17], [3.53, 11.86, 0.92], [10.23, 3.7, 10.16], [5.54, 10.37, 3.09], [10.97, 11.41, 7.5], [12.92, 3.07, 3.12]]}}, "density": {"method": "The volume that VASP's r²SCAN+rVV10 gave after the learned potential's quench.", "known_error": "It was about 4% under the measured density in 32 chalcogenide glasses and films.", "g_per_cm3": 4.12}, "thermal_conductivity": {"method": "Calculated by the harmonic theory of Allen and Feldman, in r²SCAN+rVV10 without spin, by our plane-wave PAW DFT code. That relaxed the cell's atoms again at its volume, to 0.003 eV/Å, and found its force constants by perturbation theory, at 420 eV and Γ. They were interpolated to 4×4×4 wavevectors, with the long-ranged forces of the Born charges. A mode's diffusivity sums its couplings to the others by the heat flux, and we gave that sum's delta function a Gaussian's standard deviation of 0.62 meV, which is four spacings of the lower half of the modes. The modes have Bose–Einstein statistics, and the structure is frozen at every temperature. Anharmonicity, the long free paths of sound waves, any electrons' heat and a film's interfaces are left out.", "known_error": "It usually reads low, and it failed its check on changes. For about 35 chalcogenide glasses and films at room temperature, it gave a median of about 0.75 of the measured value, and 0.6 to 1.15 for eight in ten. Most bulk selenides read about 0.7, as did Ge₂Sb₂Te₅, the best-measured film, while one laboratory's films and two Te-rich glasses mostly read high. It followed the changes among bulk Ge–Ga–Se glasses, but among like tellurides it did worse than assuming none. Other temperatures are unchecked, and many such glasses soften or crystallise below 600 K.", "at_300_k_w_per_m_k": 0.252, "along_x_y_and_z_at_300_k_w_per_m_k": [0.268, 0.265, 0.224], "by_temperature_w_per_m_k": {"100 K": 0.206, "150 K": 0.23, "200 K": 0.242, "250 K": 0.248, "300 K": 0.252, "400 K": 0.256, "500 K": 0.258, "600 K": 0.259}}, "dielectric_response": {"method": "Perturbation theory in r²SCAN+rVV10 by our DFT code, on one shifted k-point, with the ions' part from the harmonic modes at Γ. One soft mode can dominate that part in a cell.", "known_error": "These weren't checked against measurements, and defect levels in a quenched cell's gap can inflate them. In 99 chalcogenide cells the electronic constant was a median 6% above that of a method in VASP, and the static one 9%. In this cell, the program warned that the k-points may be too few for this response.", "electronic_dielectric_constant": 9.56, "static_dielectric_constant": 14.6, "mean_born_charges_e": {"As": -0.02, "Ga": 2.74, "S": -2.11}}, "run_times": ["r²SCAN+rVV10 relaxation, perturbation theory with a field and Allen–Feldman sums in our DFT code (100 atoms): 907 s on 16 vCPUs (AMD EPYC)."]}